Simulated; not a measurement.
{"formula": "NiPd5Au6", "space_group": "Immm", "property": "altermagnetism and spin splitting", "method": {"name": "r²SCAN", "program": "dft", "known_error": "Its classing of a given order agreed with a second analysis for all 137 antiferromagnets in our tests, so it is as sure as the calculated order and structure."}, "notes": ["The values leave out spin–orbit coupling.", "The remaining notes are on the crystal's structure and ground state.", "r²SCAN can give a metal moments that are too large, or that the real one lacks, and can choose the wrong order."], "caution": "The crystal's structure or ground state is in some doubt; see the notes after the results.", "structure": {"cell": {"a": 4.001, "b": 7.896, "c": 12.089}, "sites": [["Ni", "2a", 0, 0, 0], ["Pd", "2d", 0.5, 0, 0.5], ["Pd", "4i", 0, 0, 0.3327], ["Pd", "4j", 0.5, 0, 0.1617], ["Au", "4h", 0, 0.253, 0.5], ["Au", "8l", 0, 0.2486, 0.1657]], "relaxed_in": "r²SCAN", "starting_structure": "a calculated one from the Alexandria database"}, "values": {"is_altermagnet": false, "largest_spin_moment_within_a_sphere_μB": 1.1}, "ground_state": {"method": "r²SCAN", "program": "dft", "energy_above_hull_meV_per_atom": 42, "magnetic_order": "antiferromagnetic"}, "notes_on_the_results": {"notes": ["In the calculated order, spins are opposed in all of the Ni–Ni pairs at 4.00 Å. The real crystal's pattern can be another.", "It isn't an altermagnet, since a translation takes one spin's atoms to the other's, which makes the two spins' bands the same at every k-point. None of the orders that were searched is one.", "The remaining notes are on the crystal's structure and ground state.", "In its magnetic order, a distortion shifts atoms by up to 0.01 Å, which is averaged out in the structure that is given."]}}